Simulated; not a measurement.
{"formula": "HfRhPdAu", "space_group": "Pmmm", "property": "vacancy", "of": {"defect": "Rh vacancy", "charge": 0}, "method": {"name": "r²SCAN supercell, relaxed in a fixed cell", "program": "dft", "known_error": "In 25 pure metals the vacancy's energy was 0.3 eV from the measured one on average and up to 1.1 eV off; no alloy or metallic compound was checked, and of magnetic compounds only two oxides, whose O vacancies were 0.3 and 0.9 eV too high."}, "notes": ["It is in a supercell of 48 atoms that repeats every 9.6 Å.", "In the compound the chemical potential of Rh is at most its element's, and wherever it is lower, the vacancy costs less by as much.", "The values leave out spin–orbit coupling."], "values": {"formation_energy_with_its_atom_put_in_its_element_eV": 2.67, "the_same_with_no_atom_moved_eV": 2.73, "element_as": "fcc Rh (space group Fm-3m)", "change_of_net_moment_muB": 0.0}, "structure": {"cell": {"a": 3.82, "b": 4.001, "c": 4.207}, "sites": [["Hf", "1a", 0, 0, 0], ["Rh", "1f", 0.5, 0.5, 0], ["Pd", "1d", 0.5, 0, 0.5], ["Au", "1g", 0, 0.5, 0.5]], "relaxed_in": "r²SCAN", "starting_structure": "a calculated one from the Alexandria database"}, "ground_state": {"method": "r²SCAN", "program": "dft", "energy_above_hull_meV_per_atom": 0, "magnetic_order": "none"}, "notes_on_the_results": {"notes": ["Relaxing moves the nearest atoms: 4 Hf by under 0.01 Å; 4 Au by 0.04 Å inwards; 4 Pd by 0.01 Å inwards.", "A learned potential (PET-OMat) gave DFT its first guess, and found no other low minimum by pushing the atoms around this vacancy.", "The remaining notes are on the crystal's structure and ground state.", "Spin–orbit coupling takes the ground state's density of states at the Fermi level from 0.13 to 0.10 per eV per atom."]}, "run_times": {"this_property": ["The learned potential PET-OMat, relaxations of a supercell with a vacancy (47 atoms, 1 defect position): 26 s on 16 vCPUs (AMD EPYC).", "r²SCAN relaxation in a fixed cell, 2 runs (3×3×3 k-mesh, 4 steps): 31 s (47 atoms) and 74 s (48 atoms) on 16 vCPUs.", "r²SCAN single point, 5 runs: from 21 s (4 atoms, 2,520 k-points) to 6.0 min (47 atoms, 210 k-points) on 16 vCPUs, summing to 11 min.", "r²SCAN single point (4 atoms, 324 k-points): 6 s on 4 vCPUs (AMD EPYC).", "Together these used 3.5 vCPU-hours.", "Its runs, timed or not, include those on the perfect crystal, but not any shared ones behind its element's energy."]}}